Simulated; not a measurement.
{"formula": "Nd(S2O7)(HSO4)", "space_group": "P2_1/c", "property": "effective masses", "method": {"name": "r²SCAN without spin–orbit coupling or phonons, as the bare bands' conductivity masses, averaged over each edge's carriers at 300 K", "program": "Our DFT code and BoltzTraP2 26.3.1"}, "notes": ["A carrier's mass is the harmonic mean over directions.", "The distance to the next band is the least at one k-point, among the states within 0.1 eV of the edge.", "Real 4f levels, which are left out, can lie within the gap, and then take the place of a band edge.", "Coordinates of k are in the reciprocal axes of the conventional cell.", "The remaining notes are on the crystal's structure and ground state.", "Nd is calculated as trivalent, with its 4f electrons held in the core, so their moment and levels are left out. Its PAW file is pslibrary's, regenerated with an added f projector that was set by agreement with VASP.", "The gap in r²SCAN is usually too narrow, but the 4f levels that are left out, above all Pr's and Tb's, can really lie inside a wide gap, and make the real one narrower still."], "caution": "Some of these results are doubtful; see the notes after them.", "values": {"electron_mass_mₑ": 3.6, "electron_masses_by_direction_mₑ": {"at 14° from the normal to the ab plane": 2.5, "at 14° from a": 4.3, "along b": 4.9}, "electron_density_of_states_mass_mₑ": 4.4, "effective_density_of_conduction_states_at_300_K_per_cm3": 2.3e+20, "conduction_bottom_at": "near k = (0.11, 0, −0.32)", "distance_to_the_next_conduction_band_eV": 0.0, "hole_mass_mₑ": 11, "hole_masses_by_direction_mₑ": {"at 6° from c": 7.7, "along b": 11, "at 6° from the normal to the bc plane": 19}, "hole_density_of_states_mass_mₑ": 11, "effective_density_of_valence_states_at_300_K_per_cm3": 9e+20, "valence_top_at": "near k = (0.31, 0, 0.12)", "distance_to_the_next_valence_band_eV": 0.0}, "structure": {"cell": {"a": 8.575, "b": 10.596, "c": 11.906, "beta": 125.91}, "sites": [["Nd", "4e", 0.2427, 0.1719, 0.2248], ["H", "4e", 0.256, 0.5781, 0.3163], ["S", "4e", 0.1538, 0.0581, 0.8899], ["S", "4e", 0.2276, 0.688, 0.0816], ["S", "4e", 0.3541, 0.0601, 0.5745], ["O", "4e", 0.0372, 0.5012, 0.6827], ["O", "4e", 0.0907, 0.7299, 0.4696], ["O", "4e", 0.1512, 0.1625, 0.8095], ["O", "4e", 0.1725, 0.6458, 0.1686], ["O", "4e", 0.2208, 0.5642, 0.9957], ["O", "4e", 0.2318, 0.0938, 0.0316], ["O", "4e", 0.2527, 0.1321, 0.6161], ["O", "4e", 0.2971, 0.5422, 0.4071], ["O", "4e", 0.3559, 0.1183, 0.4656], ["O", "4e", 0.4239, 0.735, 0.1564], ["O", "4e", 0.4603, 0.5149, 0.8093]], "relaxed_in": "r²SCAN", "starting_structure": "a calculated one from the Materials Project"}, "ground_state": {"method": "r²SCAN", "program": "our DFT code", "energy_above_hull_meV_per_atom": 0, "magnetic_order_without_4f_moments": "none"}, "notes_on_the_results": {"on_the_method": {"known_error": "We have no test on bands as narrow as its electrons' and holes', whose masses depend strongly on the functional, and whose real carriers often hop as small polarons."}}, "run_times": {"this_property": ["Our DFT code, r²SCAN single point with band energies, 7 runs (64 atoms, 12 k-points): from 10 s (bands at 1 k-point) to 2.7 min (bands at 320 k-points) on 16 vCPUs (AMD EPYC), summing to 10 min.", "BoltzTraP2, band interpolation and Boltzmann transport (64 atoms, 19 bands, 460 irreducible k-points): 13 s on 4 vCPUs (AMD EPYC).", "Together these used 2.7 vCPU-hours."]}}